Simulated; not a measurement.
{"formula": "Zr3Co2Zn9", "space_group": "Immm", "property": "magnetocrystalline anisotropy and orbital moments", "method": {"name": "r²SCAN with spin–orbit coupling, in the projected form, by second variation, summed by tetrahedra", "program": "dft", "known_error": "On 20 ferromagnetic metals in our tests, given their measured structures and orders, it had the measured easy direction for 16 and the anisotropy constant within a factor of two for 10, but another order can reverse its sign. r²SCAN has no unique form for spins that can tilt. On 60 random magnets with small cells, in the DFT code but with smearing, older PAW data and coarser k-meshes, the spin–orbit part in its multicollinear form, which we trust less, differed from the projected form's by a median of 21%, and had the other sign for 6. In the projected form, second variation came within 10% of self-consistent runs for 56 of the 58 of those that had both."}, "notes": ["The anisotropy is for 0 K, and includes the dipolar energy. We haven't tested the orbital moments against measurements.", "An element's sites are numbered as they come in the structure.", "The remaining notes are on the crystal's structure and ground state.", "r²SCAN puts the magnetic metals Cr, Fe and Co too low in energy beside many of their compounds, so one that has been made can seem unstable, most of all where that element is among its competing phases.", "r²SCAN can give a metal moments that are too large, or that the real one lacks, and can choose the wrong order."], "caution": "The crystal's structure or ground state is in some doubt; see the notes after the results.", "structure": {"cell": {"a": 4.192, "b": 9.001, "c": 11.342}, "sites": [["Zr", "2a", 0, 0, 0], ["Zr", "4i", 0, 0, 0.3022], ["Co", "4h", 0, 0.1582, 0.5], ["Zn", "2d", 0.5, 0, 0.5], ["Zn", "8l", 0, 0.2771, 0.1313], ["Zn", "8l", 0, 0.3649, 0.3532]], "relaxed_in": "r²SCAN", "starting_structure": "a calculated one from the Alexandria database"}, "values": {"anisotropy_constant_MJ_per_m3": 0.032, "anisotropy_energy_meV_per_magnetic_atom": 0.022, "easy_axis": "c", "hard_axis": "a", "direction_is_clear_of_the_k_point_error": true, "spin_magnetisation_T": 0.11, "orbital_moments_μB": {"spins along c": {"Zr1": -0.008, "Zr2": -0.005, "Co": 0.091}, "spins along b": {"Zr1": -0.012, "Zr2": -0.012, "Co": 0.084}}}, "ground_state": {"method": "r²SCAN", "program": "dft", "energy_above_hull_meV_per_atom": 50, "magnetic_order": "ferromagnetic", "kind_of_order_is_decided_in_this_method": false}, "notes_on_the_results": {"notes": ["Spin–orbit coupling is added to the collinear state by second variation. In r²SCAN the spin moments within atomic spheres are Zr1 −0.11, Zr2 −0.12, Co 1.43 μB.", "The easiest direction is c. Spins along b cost 0.0217 meV per magnetic atom more, and along a, the hardest, 0.3126. The barrier between the first two is K = 0.032 MJ/m³, to within about 0.008 from the k-points and how they are summed.", "In meV per magnetic atom, the energy along b less that along c is made of +0.0188 from spin–orbit coupling in second variation with smearing, +0.0098 from removing the smearing and −0.0069 from the dipolar fields between the atoms (without a sample's shape). Half the change in each element's spin–orbit energy is Zr −0.0052, Co +0.0053, Zn +0.0184. That splits what two elements cause together equally between them, and would add up to the first part if second order were exact. The shares leave out what removing the smearing adds, so they are at best a rough guide to which element causes the anisotropy.", "Orbital moments are means over a site's atoms, projected on orthogonalised (Löwdin) atomic orbitals, in second variation, and positive where parallel to the atom's spin.", "The anisotropy field 2|K|/M would be 0.74 T and the hardness 1.83, but no field, magnetic hardness or energy product is given as a value where μ₀M is under 0.2 T.", "The dipolar part is summed over the spin density of the run without spin–orbit coupling. It leaves out each atom's field on itself, taking an atom to be all the points that lie nearest to it. With touching spheres as the atoms, it would be −0.0077 meV per magnetic atom, in place of −0.0069.", "In its projected form, r²SCAN sees the spin density only along the direction that is being tested, so a tilt of the spins away from that direction has no exchange field.", "The finest k-mesh has 1,536 points. The directions' energies are summed on it by tetrahedra, which have no smearing but converge more slowly with the k-mesh. The density, the spin and orbital moments and the elements' shares have a Gaussian smearing of 0.1 eV. The PAW data and the cutoff, of 561 eV, are the defaults of the DFT code.", "The remaining notes are on the crystal's structure and ground state.", "The magnetic order is undecided, since the lowest states are too close to rank with confidence."]}, "run_times": {"this_property": ["r²SCAN single point (14 atoms, 192 k-points, spin-polarised): 36 s on 8 vCPUs (Intel Xeon).", "NumPy and SciPy, dipolar sum over the spin density: 7 s on 8 vCPUs (Intel Xeon).", "r²SCAN single point with force-theorem magnetic anisotropy, continued from the converged state (14 atoms, 192 k-points, 1,536-point k-mesh for the non-self-consistent bands, spin-polarised): 4.2 min on 8 vCPUs (Intel Xeon).", "Together these used 39 vCPU-minutes."]}}